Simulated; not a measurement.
{"material": "amorphous Ge₃₉Te₃₄S₂₇", "family": "infrared chalcogenide glasses", "design": {"base": "Ge", "second": "Te", "second_percent": 34, "third": "S", "third_percent": 27, "fourth": null, "fourth_percent": 0}, "nominal_atomic_percent": {"Ge": 39.0, "S": 27.0, "Te": 34.0}, "method": "One cell of this glass, which learned potentials quenched from the melt and DFT then relaxed. One cell's values scatter about the glass's. The melts were cooled under a load, which was chosen to bring six trial glasses near their measured densities. So fast a quench leaves more disorder than a real glass has, and the composition may really crystallise or unmix. VASP then calculated the cells in r²SCAN+rVV10 at one k-point, without spin. A cell counts as relaxed if no force is over 0.15 eV/Å. A learned potential proposes how the ions follow a strain or a field, and directions in which it slides are pinned. That can leave one cell's modulus a fifth too high. The moduli are Voigt's averages, an upper bound. Neighbours are counted within 0.4 Å of the sum of their covalent radii but not across four-membered rings, and their means are over the atoms. The mean bond length averages each kind of bond's median. The formation energy is from the elements' crystals and molecules, whose runs had their own cutoff and k-meshes, with no correction. The electrons' responses are plain r²SCAN's. The spectrum is of independent electrons on a finer mesh, with the empty bands raised by HSE06's shift. Tauc's line is fitted where α is 100,000 to 400,000 per cm. The index is at 1550 nm, from that spectrum alone. The index leaves out the defects' absorption, below the Tauc gap or under 0.25 eV in r²SCAN. A nearly gapless cell's index can be a fifth from the others'.", "check_against_measurements": {"summary": "Against measurements on chalcogenide films and glasses, this method's mean error, and its root-mean-square error in a change, were: density 3% low and 4% (32 cases, and 1 with no value); Young's modulus 14% low and 20% (32 cases); index 7% high and 11% (18 cases); dielectric constant κ 4% high and 24% (8 cases, and 2 with no value); Tauc gap 22% low and 29% (27 cases). Over amorphous materials of all sorts, they were 1% high and 2% for 50 bond lengths, and 1% high and 13% for 53 coordination numbers. Between like materials the Tauc gap did no better than predicting no change. There were too few cases to judge dielectric constant κ. No formation energy or thermal conductivity was compared.", "properties": {"density": {"bar": "met", "least_change_taken_as_resolved": "10%"}, "Young's modulus": {"bar": "missed, with an error in a change of 20%, against a bar of 13% and 44% for predicting no change", "least_change_taken_as_resolved": "22%"}, "refractive index": {"bar": "missed, with an error in a change of 11%, against a bar of 3.5% and 22% for predicting no change", "least_change_taken_as_resolved": "13%"}, "mean bond length": {"bar": "missed, with an error in a change of 2.7% among films, against a bar of 2% and 22% for predicting no change", "least_change_taken_as_resolved": "4%"}, "mean coordination number": {"bar": "missed, with an error in a change of 13% (15% among films), against a bar of 10% and 69% for predicting no change", "least_change_taken_as_resolved": "17%"}}, "failed": {"Tauc gap, between like materials": "an error in a change of 29%, against a bar of 9% and 24% for predicting no change"}}, "atoms_in_the_cell": {"Ge": 39, "S": 27, "Te": 34}, "density_g_per_cm3": 4.556, "youngs_modulus_gpa": 22.241, "mean_coordination": 2.7, "mean_bond_length_angstrom": 2.476, "formation_energy_ev_per_atom": -0.095, "bulk_modulus_gpa": 16.952, "shear_modulus_gpa": 8.679, "failures": [], "structure_from_the_learned_potential": {"cubic_cell_side_angstrom": 14.244, "positions_angstrom": {"Ge": [[2.334, 2.616, 11.903], [0.118, 13.628, 10.432], [13.714, 1.326, 3.95], [8.738, 14.154, 12.977], [12.39, 10.532, 9.427], [4.885, 10.773, 9.286], [6.901, 4.088, 7.199], [5.458, 13.542, 14.094], [11.735, 6.632, 8.654], [9.452, 9.292, 2.657], [6.043, 7.621, 6.867], [0.481, 12.16, 7.334], [8.677, 9.407, 0.151], [11.776, 2.219, 6.522], [14.055, 5.011, 5.495], [2.602, 6.102, 9.681], [11.547, 7.396, 1.005], [13.792, 3.214, 9.51], [5.945, 0.424, 4.72], [10.186, 3.704, 10.643], [2.797, 9.184, 0.213], [0.055, 8.613, 6.324], [1.073, 12.004, 0.635], [11.908, 10.782, 1.113], [11.362, 4.338, 2.137], [8.33, 0.325, 8.81], [11.637, 10.819, 7.061], [7.443, 1.928, 12.304], [8.397, 11.916, 5.498], [5.079, 8.169, 12.026], [10.856, 0.344, 1.57], [4.209, 3.637, 4.282], [6.908, 5.443, 10.302], [3.104, 6.894, 4.837], [5.848, 5.262, 3.394], [2.526, 0.446, 2.421], [6.07, 2.525, 1.689], [1.976, 6.033, 13.06], [8.296, 0.908, 4.245]], "S": [[1.87, 3.805, 9.867], [6.321, 4.789, 1.276], [13.129, 8.966, 0.761], [3.408, 4.958, 5.926], [12.837, 5.619, 0.901], [0.97, 13.881, 3.79], [3.796, 9.089, 10.484], [13.326, 11.559, 5.715], [2.037, 7.15, 0.73], [8.968, 13.11, 3.711], [5.008, 9.14, 14.046], [7.655, 13.223, 0.437], [5.61, 1.797, 13.705], [10.302, 11.036, 13.882], [1.251, 4.004, 13.505], [11.889, 0.556, 4.892], [13.205, 12.605, 1.034], [1.999, 14.058, 0.334], [13.785, 13.945, 8.281], [5.54, 5.9, 8.416], [4.755, 2.01, 5.746], [9.88, 12.183, 7.185], [4.61, 7.117, 3.193], [10.772, 0.578, 13.481], [10.512, 7.302, 2.991], [11.097, 10.761, 3.179], [9.919, 7.489, 13.765]], "Te": [[8.65, 12.457, 10.965], [9.01, 1.98, 6.484], [4.422, 5.618, 12.146], [7.247, 9.366, 8.738], [7.797, 5.625, 5.055], [8.891, 2.303, 2.191], [0.851, 2.665, 5.707], [12.394, 4.993, 11.107], [3.398, 8.821, 6.478], [0.633, 7.254, 11.285], [5.997, 11.987, 11.545], [0.238, 6.238, 7.787], [7.587, 8.108, 11.188], [6.303, 12.943, 6.691], [13.019, 2.18, 1.579], [2.741, 3.028, 2.182], [10.632, 1.29, 9.943], [0.627, 9.999, 8.859], [11.294, 8.53, 10.528], [11.447, 8.393, 6.277], [2.294, 10.505, 2.396], [1.375, 10.571, 12.743], [7.76, 9.562, 4.684], [14.009, 1.584, 11.756], [11.555, 4.623, 5.019], [2.911, 12.5, 6.54], [4.724, 13.311, 2.873], [3.349, 0.21, 8.431], [9.075, 5.165, 8.674], [0.698, 6.724, 3.77], [2.698, 12.957, 10.655], [8.758, 4.113, 12.819], [12.451, 12.179, 11.426], [6.398, 2.0, 9.944]]}}, "structure_relaxed_by_dft": {"cubic_cell_side_angstrom": 14.308, "positions_angstrom": {"Ge": [[2.316, 2.647, 12.007], [0.147, 13.653, 10.485], [13.764, 1.314, 3.972], [8.799, 14.198, 13.026], [12.39, 10.573, 9.443], [5.046, 10.72, 9.18], [6.915, 4.006, 7.303], [5.497, 13.697, 14.156], [11.765, 6.657, 8.617], [9.472, 9.343, 2.718], [5.911, 7.413, 6.886], [0.447, 12.234, 7.322], [8.729, 9.44, 0.188], [11.939, 2.233, 6.545], [14.074, 5.074, 5.531], [2.705, 6.147, 9.782], [11.567, 7.421, 1.063], [13.951, 3.313, 9.505], [5.961, 0.494, 4.687], [10.354, 3.722, 10.64], [2.804, 9.231, 0.151], [0.13, 8.647, 6.41], [1.06, 12.058, 0.622], [11.959, 10.807, 1.191], [11.383, 4.336, 2.162], [8.365, 0.343, 8.843], [11.644, 10.853, 7.086], [7.546, 1.953, 12.412], [8.406, 12.015, 5.534], [5.095, 8.224, 11.991], [10.922, 0.293, 1.545], [4.24, 3.679, 4.246], [6.987, 5.301, 10.449], [3.055, 6.93, 4.831], [5.87, 5.336, 3.408], [2.499, 0.461, 2.392], [6.144, 2.609, 1.749], [1.993, 6.057, 13.154], [8.329, 0.938, 4.276]], "S": [[1.934, 3.846, 9.942], [6.41, 4.882, 1.302], [13.173, 8.979, 0.849], [3.406, 4.986, 5.902], [12.853, 5.633, 0.924], [0.981, 13.951, 3.81], [3.824, 9.175, 10.464], [13.338, 11.587, 5.719], [2.092, 7.194, 0.747], [9.014, 13.189, 3.747], [5.016, 9.181, 14.026], [7.688, 13.263, 0.4], [5.701, 1.897, 13.803], [10.338, 11.087, 14.039], [1.168, 4.06, 13.562], [11.952, 0.534, 4.929], [13.262, 12.643, 1.129], [1.956, 14.134, 0.303], [13.84, 14.006, 8.326], [5.539, 5.742, 8.518], [4.754, 2.064, 5.74], [9.879, 12.229, 7.239], [4.638, 7.216, 3.257], [10.852, 0.535, 13.541], [10.55, 7.355, 3.062], [11.13, 10.796, 3.262], [9.948, 7.503, 13.882]], "Te": [[8.757, 12.521, 10.985], [9.118, 1.968, 6.508], [4.405, 5.637, 12.167], [7.338, 9.153, 8.603], [7.793, 5.593, 5.142], [8.918, 2.275, 2.169], [0.778, 2.683, 5.767], [12.55, 5.042, 11.147], [3.236, 8.835, 6.532], [0.678, 7.326, 11.377], [6.026, 12.099, 11.433], [0.237, 6.248, 7.851], [7.618, 8.198, 11.223], [6.338, 13.141, 6.704], [13.103, 2.19, 1.608], [2.705, 3.052, 2.184], [10.72, 1.282, 9.968], [0.597, 10.094, 8.886], [11.379, 8.511, 10.527], [11.409, 8.4, 6.368], [2.361, 10.563, 2.334], [1.285, 10.572, 12.79], [7.77, 9.628, 4.76], [14.054, 1.588, 11.74], [11.565, 4.644, 5.069], [2.921, 12.558, 6.625], [4.734, 13.437, 2.803], [3.287, 0.272, 8.462], [9.097, 5.186, 8.735], [0.663, 6.729, 3.736], [2.803, 13.067, 10.725], [8.934, 4.12, 12.848], [12.472, 12.235, 11.45], [6.465, 2.098, 10.063]]}}, "run_times": ["melt and quench on a learned NEP in LAMMPS, and an anneal on PET-MAD-S 1.6, 6 runs (100 atoms): 951 to 1,048 s each on 4 vCPUs (AMD EPYC).", "r²SCAN+rVV10 relaxation in VASP, 6 runs (100 atoms): 575 to 2,766 s each on 16 vCPUs (AMD EPYC, Intel Xeon).", "r²SCAN response to a field in VASP, 3 runs (100 atoms): 2,961 to 6,468 s each on 16 vCPUs (AMD EPYC).", "r²SCAN+rVV10 force constants in VASP, 3 runs (100 atoms): 851 to 900 s each on 16 vCPUs (AMD EPYC).", "r²SCAN+rVV10 elastic constants in VASP, 6 runs (100 atoms): 983 to 1,604 s each on 16 vCPUs (AMD EPYC).", "HSE06 levels in VASP, 4 runs (100 atoms): 170 to 237 s each on 16 vCPUs (AMD EPYC).", "r²SCAN optical spectrum in VASP, 4 runs (100 atoms): 517 to 870 s each on 16 vCPUs (AMD EPYC, Intel Xeon).", "r²SCAN response to a field in VASP, with no result: 158 s on 16 vCPUs (AMD EPYC)."]}